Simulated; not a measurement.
{"material": "HfO2 with Pr on 6.25% of the cation sites and compensating vacancies on 1.56% of the O sites, stress-free", "wanted": "its permittivity, stiffness and piezoelectric constants", "series": ["HfO2 with 2 X on cation sites and 1 anion vacancy, in a cell of 32 formula units, stress-free: the element X changes", "Fluorite oxides with 2 Pr on cation sites and 1 anion vacancy, in a cell of 32 formula units, stress-free: the host changes", "HfO2 with 2n Pr on cation sites and n anion vacancies, in a cell of 32 formula units, stress-free: the number n changes"], "method": "Plane-wave PAW DFT in our DFT code, at 0 K, in a neutral periodic cell of 32 formula units, Hf30Pr2O63, with a smooth cutoff centred at 570 eV (510 in HSE06). Structures were searched with the learned potential PET-MAD, and relaxed on the forces of r²SCAN+rVV10. The cations are in one fixed quasi-random arrangement. Vacancies and guest anions are on the lowest sites that a search of each stress-free phase found. The search for the tetragonal phase leans against forms in which Hf and Zr lose their eighth bond, so such a form can lie lower. The cell's edges are relaxed and its angles held, but for the monoclinic one. The 4f shell of Pr is held in the core. Values in r²SCAN, PBEsol, LDA and HSE06 are each relaxed again in that functional, on its own lattice. Gaps are between the last filled and the first empty level on four k-points that include Γ, after a search for lower electronic states. Optical permittivities and Born charges are by perturbation theory, on k-points that our DFT code refines. The ions' harmonic response, the stiffness and the Berry phases are by finite differences on the k-point (¼, ¼, ¼), and in HSE06 on those four points.", "definitions": "Permittivities are relative and at fixed strain, stiffnesses are at fixed field, and piezoelectric constants are the proper ones. All are those of one domain, with no part from moving walls, hopping defects or a change of phase. Axes 1, 2 and 3 are x, y and z, which lie along or near each cell's a, b and c. In the polar phase a is the long axis, and c points along the polarisation as counted from the fluorite structure. The tetragonal phase has a cell like the fluorite's, and its fourfold axis is that of its largest shift, which is usually a. d33f is along c, with the plane across it clamped. A mean is a third of the trace. The effective polar frequency is that at which one vibration with all the Born charges' strength would give the ions' part of the permittivity. The shifts are means along axis 3, for a field or a strain along it, and linearity is tested only there. Coordinations are Hoppe's effective ones.", "known_errors": ["Mean errors of r²SCAN+rVV10 against measurements at room temperature, with marks that were set beforehand: monoclinic and polar fluorites' static permittivity, 17% on 4 values (mark 25%); bulk yttria-stabilised zirconia's static permittivity, 21% on 4 values (mark 20%) and 44% on 1 change with doping, which misses; doped tetragonal and cubic films' static permittivity, 41% on 6 values (mark 25%), which misses; yttria-stabilised zirconia's optical permittivity, 9% on 1 value (mark 10%).", "For HfO2 and its alloys alone, the sizes were off by these amounts: static permittivity −31 to +145% (8 values).", "For ZrO2 and its alloys alone, the sizes were off by these amounts: static permittivity −11 to +27% (6 values); optical permittivity +9% (1 value).", "Laboratories differ by up to about half on these permittivities. Stiffnesses, piezoelectric constants, strained films and uncompensated vacancies weren't checked against measurements.", "Against denser k-meshes, in one or two doped cells, the semilocal permittivities, stiffnesses and e33 moved by 0.2% at most, and the shears' e by under 2%, but the one k-point splits tetragonal HfO2's two equal principal values by up to 6%.", "In 16 polar cells VASP, along our DFT code's patterns of shifts, differed on average by 2.9% in the ions' part of ε33, 3.7% in e33 and 0.6% in C33.", "In 3 doped hafnias, the standard deviation between two or three quasi-random arrangements was 0 to 2% in the monoclinic phase's mean static permittivity, 1 to 5% in the polar one's, 18 to 39% in the tetragonal one's and 7 to 43% in e33.", "In 5 doped zirconias, the standard deviation between two or three quasi-random arrangements was 0 to 1% in the monoclinic phase's mean static permittivity, 1 to 10% in the polar one's, 2 to 7% in the tetragonal one's and 3 to 32% in e33."], "doubts": ["Some of these results are doubtful; see the notes after them."], "phases": {"polar orthorhombic (Pca2₁)": {"mean_static_permittivity": {"r²SCAN+rVV10": 21.7, "r²SCAN": 22.5, "PBEsol": 23.0, "LDA": 21.8, "HSE06": 21.7}, "static_permittivity_11_22_33": {"r²SCAN+rVV10": [19.4, 22.9, 22.9], "r²SCAN": [19.9, 23.9, 23.6], "PBEsol": [20.5, 24.8, 23.8], "LDA": [19.5, 23.5, 22.5], "HSE06": [19.2, 22.8, 23.0]}, "mean_optical_permittivity": {"r²SCAN+rVV10": 4.7, "r²SCAN": 4.68, "PBEsol": 5.1, "LDA": 5.13, "HSE06": 4.39}, "e33_C_per_m2": {"r²SCAN+rVV10": -1.5, "r²SCAN": -1.38, "PBEsol": -1.43, "LDA": -1.57, "HSE06": -1.38}, "e31_C_per_m2": {"r²SCAN+rVV10": -1.57, "r²SCAN": -1.85, "PBEsol": -1.51, "LDA": -1.22, "HSE06": -1.89}, "e32_C_per_m2": {"r²SCAN+rVV10": -1.53, "r²SCAN": -1.54, "PBEsol": -1.46, "LDA": -1.42, "HSE06": -1.48}, "e15_C_per_m2": {"r²SCAN+rVV10": -0.27, "r²SCAN": -0.35, "PBEsol": -0.26, "LDA": -0.17, "HSE06": -0.37}, "e24_C_per_m2": {"r²SCAN+rVV10": 0.59, "r²SCAN": 0.57, "PBEsol": 0.63, "LDA": 0.67, "HSE06": 0.48}, "d33_pm_per_V": {"r²SCAN+rVV10": -2.5, "r²SCAN": -1.9, "PBEsol": -2.5, "LDA": -3.1, "HSE06": -2.0}, "d31_pm_per_V": {"r²SCAN+rVV10": -2.6, "r²SCAN": -3.9, "PBEsol": -2.6, "LDA": -1.2, "HSE06": -4.3}, "d32_pm_per_V": {"r²SCAN+rVV10": -2.2, "r²SCAN": -2.0, "PBEsol": -2.2, "LDA": -2.2, "HSE06": -1.7}, "d15_pm_per_V": {"r²SCAN+rVV10": -3.1, "r²SCAN": -4.5, "PBEsol": -3.2, "LDA": -1.9, "HSE06": -4.9}, "d24_pm_per_V": {"r²SCAN+rVV10": 6.5, "r²SCAN": 6.3, "PBEsol": 7.5, "LDA": 7.5, "HSE06": 5.3}, "d33f_pm_per_V": {"r²SCAN+rVV10": -4.03, "r²SCAN": -3.69, "PBEsol": -4.01, "LDA": -4.26, "HSE06": -3.64}, "C11_C22_C33_GPa": {"r²SCAN+rVV10": [373, 382, 379], "r²SCAN": [349, 381, 381], "PBEsol": [357, 367, 364], "LDA": [394, 385, 376], "HSE06": [341, 388, 386]}, "C23_C13_C12_GPa": {"r²SCAN+rVV10": [127, 114, 145], "r²SCAN": [125, 105, 135], "PBEsol": [124, 112, 141], "LDA": [132, 129, 160], "HSE06": [125, 100, 132]}, "C44_C55_C66_GPa": {"r²SCAN+rVV10": [92, 85, 122], "r²SCAN": [90, 79, 116], "PBEsol": [85, 79, 114], "LDA": [90, 88, 124], "HSE06": [92, 76, 115]}, "Hill_bulk_and_shear_moduli_GPa": {"r²SCAN+rVV10": [211, 108], "r²SCAN": [204, 105], "PBEsol": [204, 101], "LDA": [221, 108], "HSE06": [202, 105]}, "gap_eV": {"r²SCAN+rVV10": 3.89, "r²SCAN": 3.95, "PBEsol": 3.43, "LDA": 3.4, "HSE06": 5.01}, "lattice_constants_A": {"r²SCAN+rVV10": [5.26, 5.042, 5.084], "r²SCAN": [5.277, 5.055, 5.1], "PBEsol": [5.256, 5.042, 5.082], "LDA": [5.208, 5.001, 5.037], "HSE06": [5.276, 5.06, 5.103]}, "what_explains_them_in_r²SCAN+rVV10": {"volume_per_cation_site_A3": 33.71, "density_g_per_cm3": 10.23, "by_element": {"Pr": {"coordination": 6.5, "bond_A": 2.358, "bader_charge_e": 2.21, "mean_born_charge_e": 4.17, "shift_against_O_pm_per_MV_per_cm": 0.95, "shift_against_O_pm_per_percent_of_strain": -2.09}, "Hf": {"coordination": 6.6, "bond_A": 2.129, "bader_charge_e": 2.73, "mean_born_charge_e": 5.18, "shift_against_O_pm_per_MV_per_cm": 0.75, "shift_against_O_pm_per_percent_of_strain": -1.04}, "O": {"coordination": 3.3, "bond_A": 2.134, "bader_charge_e": -1.37, "mean_born_charge_e": -2.6}}, "largest_shear_stress_that_the_held_shape_leaves_GPa": 0.5, "anions'_mean_polar_shift_A": 0.277, "vacancies'_and_guest_anions'_sites": [{"what": "anion vacancy", "bonded_sites": ["Hf", "Hf", "Pr"], "nearest_dopant_A": 2.0}], "effective_polar_frequency_per_cm": 299, "ions'_part_of_the_permittivity_33": {"linear": 18.2, "between fields of ±1 MV/cm": 18.3}, "with_the_ions_clamped": {"e33_C_per_m2": 0.58, "C33_GPa": 438}, "ions'_part_of_e33_C_per_m2": {"linear": -2.08, "between strains of ±0.5%": -2.08}}}, "tetragonal (P4₂/nmc)": {"mean_static_permittivity": {"r²SCAN+rVV10": 42.0, "r²SCAN": 36.4, "PBEsol": 39.0, "LDA": 33.4, "HSE06": 35.1}, "static_permittivity's_principal_values": {"r²SCAN+rVV10": [20.7, 39.4, 66.1], "r²SCAN": [20.0, 37.8, 51.5], "PBEsol": [21.6, 39.7, 55.8], "LDA": [21.2, 35.4, 43.5], "HSE06": [19.7, 35.7, 49.9]}, "mean_optical_permittivity": {"r²SCAN+rVV10": 4.7, "r²SCAN": 4.66, "PBEsol": 5.1, "LDA": 5.13, "HSE06": 4.38}, "gap_eV": {"r²SCAN+rVV10": 4.77, "r²SCAN": 4.72, "PBEsol": 4.28, "LDA": 4.23, "HSE06": 5.9}, "lattice_constants_A": {"r²SCAN+rVV10": [5.186, 5.099, 5.093], "r²SCAN": [5.225, 5.117, 5.102], "PBEsol": [5.176, 5.095, 5.093], "LDA": [5.118, 5.052, 5.053], "HSE06": [5.22, 5.117, 5.103]}, "share_of_Hf_and_Zr_with_eight_bonds_of_those_that_vacancies_allow": {"r²SCAN+rVV10": 0.53, "r²SCAN": 0.3, "PBEsol": 0.5, "LDA": 0.5, "HSE06": 0.38}, "no_value": {"r²SCAN+rVV10": "It's unstable against some strain, so nothing that rests on its stiffness is given."}, "what_explains_them_in_r²SCAN+rVV10": {"volume_per_cation_site_A3": 33.67, "density_g_per_cm3": 10.239, "by_element": {"Pr": {"coordination": 7.7, "bond_A": 2.41, "bader_charge_e": 2.23, "mean_born_charge_e": 4.14, "shift_against_O_pm_per_MV_per_cm": 1.98}, "Hf": {"coordination": 6.6, "bond_A": 2.132, "bader_charge_e": 2.73, "mean_born_charge_e": 5.21, "shift_against_O_pm_per_MV_per_cm": 2.57}, "O": {"coordination": 3.3, "bond_A": 2.142, "bader_charge_e": -1.37, "mean_born_charge_e": -2.61}}, "largest_shear_stress_that_the_held_shape_leaves_GPa": 1.0, "anions'_mean_tetragonal_shift_along_a_b_c_A": [0.25, 0.01, 0.06], "vacancies'_and_guest_anions'_sites": [{"what": "anion vacancy", "bonded_sites": ["Hf", "Hf", "Hf", "Hf"], "nearest_dopant_A": 4.3}], "effective_polar_frequency_per_cm": 201, "ions'_part_of_the_permittivity_33": {"linear": 42.5, "between fields of ±1 MV/cm": 58.5}}}, "monoclinic (P2₁/c)": {"mean_static_permittivity": {"r²SCAN+rVV10": 17.8, "r²SCAN": 18.3, "PBEsol": 18.7, "LDA": 17.9, "HSE06": 17.5}, "static_permittivity's_principal_values": {"r²SCAN+rVV10": [14.9, 18.6, 20.0], "r²SCAN": [15.3, 19.0, 20.4], "PBEsol": [15.6, 19.5, 21.1], "LDA": [14.8, 18.6, 20.2], "HSE06": [15.0, 18.1, 19.5]}, "mean_optical_permittivity": {"r²SCAN+rVV10": 4.57, "r²SCAN": 4.53, "PBEsol": 4.93, "LDA": 4.96, "HSE06": 4.24}, "Hill_bulk_and_shear_moduli_GPa": {"r²SCAN+rVV10": [169, 96]}, "gap_eV": {"r²SCAN+rVV10": 4.01, "r²SCAN": 4.04, "PBEsol": 3.52, "LDA": 3.49, "HSE06": 5.11}, "lattice_constants_A": {"r²SCAN+rVV10": [5.27, 5.112, 5.222], "r²SCAN": [5.311, 5.139, 5.221], "PBEsol": [5.287, 5.122, 5.213], "LDA": [5.226, 5.072, 5.178], "HSE06": [5.324, 5.154, 5.212]}, "what_explains_them_in_r²SCAN+rVV10": {"angles_deg": [90.0, 90.0, 98.8], "volume_per_cation_site_A3": 34.75, "density_g_per_cm3": 9.921, "by_element": {"Pr": {"coordination": 6.2, "bond_A": 2.328, "bader_charge_e": 2.21, "mean_born_charge_e": 4.16, "shift_against_O_pm_per_MV_per_cm": 0.59}, "Hf": {"coordination": 6.6, "bond_A": 2.126, "bader_charge_e": 2.72, "mean_born_charge_e": 5.11, "shift_against_O_pm_per_MV_per_cm": 0.53}, "O": {"coordination": 3.4, "bond_A": 2.133, "bader_charge_e": -1.36, "mean_born_charge_e": -2.57}}, "largest_shear_stress_that_the_held_shape_leaves_GPa": 0.2, "vacancies'_and_guest_anions'_sites": [{"what": "anion vacancy", "bonded_sites": ["Hf", "Hf", "Pr"], "nearest_dopant_A": 2.1}], "effective_polar_frequency_per_cm": 334, "ions'_part_of_the_permittivity_33": {"linear": 14.0, "between fields of ±1 MV/cm": 14.0}}}}, "changes": {"from": "HfO2, stress-free", "the polar phase's mean static permittivity": {"r²SCAN+rVV10": 0.8, "r²SCAN": 0.9, "PBEsol": 0.7, "LDA": 0.7, "HSE06": 0.9, "methods_agree_on_the_sign": "yes"}, "the polar phase's e33, in C/m²": {"r²SCAN+rVV10": -0.1, "r²SCAN": -0.11, "PBEsol": -0.09, "LDA": -0.1, "HSE06": -0.08, "methods_agree_on_the_sign": "yes"}, "the polar phase's d33 with its plane clamped, in pm/V": {"r²SCAN+rVV10": -0.61, "r²SCAN": -0.59, "PBEsol": -0.59, "LDA": -0.62, "HSE06": -0.53, "methods_agree_on_the_sign": "yes"}, "the tetragonal phase's mean static permittivity": {"r²SCAN+rVV10": -37.6, "r²SCAN": -85.7, "PBEsol": -46.4, "LDA": -22.8, "HSE06": -46.2, "methods_agree_on_the_sign": "yes"}, "the monoclinic phase's mean static permittivity": {"r²SCAN+rVV10": 0.5, "r²SCAN": 0.7, "PBEsol": 0.5, "LDA": 0.4, "HSE06": 0.5, "methods_agree_on_the_sign": "yes"}}, "r²SCAN+rVV10_structure_of_the_polar_phase": {"cell_A": [[10.52, 0.0, 0.0], [0.0, 10.083, 0.0], [0.0, 0.0, 10.168]], "fractional_positions": {"Pr": "0.9918 0.9986 0.9953; 0.7558 0.5040 0.7508", "Hf": "0.9844 0.9908 0.5007; 0.0207 0.7529 0.7456; 0.0198 0.7568 0.2484; 0.9867 0.4887 0.9997; 0.9837 0.4897 0.4974; 0.0137 0.2598 0.7486; 0.0178 0.2628 0.2540; 0.7646 0.9847 0.7434; 0.7674 0.9953 0.2550; 0.7387 0.7679 0.0185; 0.7358 0.7611 0.4938; 0.7670 0.4902 0.2495; 0.7325 0.2572 0.0020; 0.7338 0.2558 0.4994; 0.4836 0.9914 0.9982; 0.4821 0.9932 0.4968; 0.4979 0.7640 0.7409; 0.5151 0.7584 0.2480; 0.4858 0.4886 0.0052; 0.4866 0.4870 0.5040; 0.5151 0.2521 0.7512; 0.5168 0.2582 0.2510; 0.2604 0.9914 0.7501; 0.2670 0.9917 0.2489; 0.2368 0.7538 0.9988; 0.2330 0.7575 0.4966; 0.2683 0.4854 0.7496; 0.2695 0.4911 0.2536; 0.2341 0.2629 0.0050; 0.2338 0.2567 0.5001", "O": "0.8535 0.8371 0.8668; 0.8839 0.8493 0.6226; 0.8695 0.8563 0.3762; 0.8761 0.8474 0.1343; 0.9489 0.5865 0.8186; 0.8242 0.5941 0.5477; 0.9376 0.5856 0.3084; 0.8103 0.5847 0.0492; 0.8735 0.3400 0.8806; 0.8834 0.3534 0.6219; 0.8658 0.3557 0.3757; 0.8838 0.3599 0.1289; 0.9280 0.0843 0.7889; 0.8100 0.0807 0.5588; 0.9354 0.0915 0.3197; 0.8064 0.0953 0.0819; 0.6137 0.8601 0.8746; 0.6273 0.8893 0.6241; 0.6146 0.8925 0.3754; 0.6312 0.9017 0.1276; 0.5845 0.6459 0.5931; 0.6864 0.6636 0.3141; 0.5719 0.6576 0.0713; 0.6091 0.3802 0.8819; 0.6259 0.3796 0.6206; 0.6193 0.3971 0.3745; 0.6334 0.3933 0.1276; 0.6775 0.1437 0.8282; 0.5670 0.1521 0.5732; 0.6800 0.1604 0.3231; 0.5600 0.1605 0.0722; 0.3636 0.8558 0.8719; 0.3783 0.8573 0.6191; 0.3654 0.8549 0.3713; 0.3887 0.8553 0.1209; 0.4565 0.5886 0.8246; 0.3273 0.5950 0.5766; 0.4370 0.5921 0.3270; 0.3224 0.5904 0.0745; 0.3661 0.3558 0.8759; 0.3832 0.3526 0.6263; 0.3698 0.3559 0.3783; 0.3826 0.3543 0.1284; 0.4305 0.0845 0.8184; 0.3156 0.0906 0.5718; 0.4333 0.0905 0.3210; 0.3158 0.0872 0.0679; 0.1243 0.8789 0.8641; 0.1333 0.8942 0.6198; 0.1164 0.8943 0.3742; 0.1449 0.8831 0.1298; 0.1954 0.6529 0.8188; 0.0727 0.6559 0.5680; 0.1851 0.6578 0.3215; 0.0656 0.6615 0.0656; 0.1202 0.3916 0.8768; 0.1353 0.3935 0.6275; 0.1202 0.3953 0.3774; 0.1364 0.4065 0.1282; 0.1742 0.1513 0.8311; 0.0666 0.1615 0.5666; 0.1861 0.1600 0.3220; 0.0737 0.1795 0.0826"}}, "notes_on_the_results": {"doubts": ["In every method the tetragonal cell has distorted with the cell's own period, and only 30 to 53% of the Hf and Zr that could have eight bonds keep them. That can halve its permittivity.", "In r²SCAN+rVV10 the tetragonal cell would deform if it were wholly free, so its permittivity is only that of a held cell. The other methods weren't tested for that.", "The tetragonal phase's ions don't respond linearly to fields of ±1 MV/cm in r²SCAN+rVV10, so its linear values may hold only for much smaller ones."]}, "run_times": ["one phase's search with PET-MAD, and its r²SCAN+rVV10 relaxations in our DFT code, 6 runs (95 atoms): 680 to 3,644 s each on 8 vCPUs (AMD EPYC, Intel Xeon).", "r²SCAN+rVV10 relaxations and responses to fields and strains, for 3 phases, in our DFT code (95 atoms): 4,019 s on 16 vCPUs (AMD EPYC).", "the phases relaxed again in r²SCAN, in our DFT code, with steps from PET-MAD (95 atoms): 427 s on 8 vCPUs (AMD EPYC).", "r²SCAN relaxations and responses to fields and strains, for 3 phases, in our DFT code (95 atoms): 3,294 s on 16 vCPUs (Intel Xeon).", "the phases relaxed again in PBEsol, in our DFT code, with steps from PET-MAD (95 atoms): 325 s on 8 vCPUs (AMD EPYC).", "PBEsol relaxations and responses to fields and strains, for 3 phases, in our DFT code (95 atoms): 3,572 s on 16 vCPUs (Intel Xeon).", "the phases relaxed again in LDA, in our DFT code, with steps from PET-MAD (95 atoms): 317 s on 8 vCPUs (Intel Xeon).", "LDA relaxations and responses to fields and strains, for 3 phases, in our DFT code (95 atoms): 2,403 s on 16 vCPUs (Intel Xeon).", "HSE06 relaxations and responses to fields and strains, for 3 phases, in our DFT code (95 atoms): 524 s on one H100."]}